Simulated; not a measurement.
{"formula": "InGa2PaCl8", "space_group": "P2/m", "property": "refractive index and optical absorption", "method": {"name": "r²SCAN+rVV10 by independent particles, moved to HSE06's gap, without excitons, local fields, phonons or spin–orbit coupling", "program": "dft", "known_error": "In our tests on 54 crystals with direct gaps over 1.2 eV, it missed the refractive index measured below the gap by 3% on average, while Abbe numbers were about a quarter too high, and absorption near the edge was often only half the measured."}, "notes": ["Local fields would lower the index and the absorption most for light polarised perpendicular to its layers. In our tests on four layered semiconductors, that index less the one within the layers was 0.2 to 0.6 too high, so a large birefringence may be half the real one, and a small one many times too small or of the wrong sign. If p, d or f levels of Pa form a band edge, spin–orbit coupling mixes them, which can brighten a weak or forbidden transition, though not one that parity forbids, and can shrink the spread between polarisations. r²SCAN+rVV10 misplaces the f levels of Pa, so the transitions from or to them are unreliable.", "The onsets share the error of HSE06's gap. In our three tests on gaps that end in an empty f level, HSE06 without spin–orbit coupling lay 0 to 1.1 eV above the measured optical gap.", "Coordinates of k are in the reciprocal axes of the conventional cell.", "The remaining notes are on the crystal's structure and ground state.", "Few compounds of Pa have been made, so a missing competing phase is likelier than usual.", "Where empty 5f levels set the gap, that in r²SCAN+rVV10 can be far narrower than a hybrid functional's, and we haven't tested it against measurement.", "With spin–orbit coupling a gap in r²SCAN+rVV10 is usually too narrow, so it needn't be nearer the real one than the gap without."], "caution": "Some of these results are doubtful; see the notes after them.", "values": {"refractive_index_at_long_wavelengths": 1.97, "electronic_permittivity": 3.89, "refractive_index_at_589_nm": 2.1, "refractive_index_at_589_nm_by_polarisation": {"at 27° from c": 1.97, "at 46° from a": 2.13, "along b": 2.19}, "birefringence_at_long_wavelengths": 0.148, "birefringence_at_589_nm": 0.222, "abbe_number": null, "onset_of_direct_absorption_at_1_per_μm_eV": 2.47, "onset_above_band_gap_eV": 0.3, "onset_of_direct_absorption_at_10_per_μm_eV": 2.89, "direct_absorption_at_589_nm_per_μm": 0, "efficiency_of_an_ideal_solar_cell_0.5_μm_thick_by_direct_absorption_percent": 11.3}, "structure": {"cell": {"a": 7.221, "b": 9.172, "c": 5.897, "beta": 108.47}, "sites": [["In", "1a", 0, 0, 0], ["Ga", "2l", 0.5, 0.2104, 0.5], ["Pa", "1b", 0, 0.5, 0], ["Cl", "2m", 0.2656, 0, 0.5338], ["Cl", "2n", 0.2127, 0.5, 0.4319], ["Cl", "4o", 0.2238, 0.2938, 0.9422]], "relaxed_in": "r²SCAN+rVV10", "starting_structure": "a calculated one from the Alexandria database"}, "ground_state": {"method": "r²SCAN+rVV10", "program": "dft", "energy_above_hull_meV_per_atom": 135, "magnetic_order": "none"}, "notes_on_the_results": {"notes": ["Every transition is moved up by 0.97 eV, which makes the least direct gap 2.17 eV, as in HSE06. That is also its band gap, to within 0.02 eV.", "The transition across r²SCAN+rVV10's least direct gap, at the zone-boundary point k = (0.5, 0, −0.5), is forbidden or nearly so: its Kane energy 2|p|²/m is under 0.01 eV. The first transition at that point whose mean Kane energy is 1 eV or more lies 2.73 eV higher.", "Some polarisation reaches 1 per μm at 2.46 eV, and at 2.55 eV all of them do, a spread of 0.09 eV. The first polarisation lies at 31° from a and the last at 18° from c, 84° apart.", "Up to 9 eV, the mean ε₂, smoothed by 0.1 eV, has 5 peaks, of which the lowest in energy and the most prominent are 0.78 at 2.6 eV, 1.5 at 3.0 eV, 3.7 at 5.2 eV and 7.8 at 7.1 eV.", "The mean index rises by 0.2902 from 656 to 486 nm, for an Abbe number of 3.8, which doesn't count, since the crystal absorbs at or near those wavelengths.", "Sunlight (AM1.5G) offers 11.3 mA/cm² above the band gap of 2.16 eV, of which a film 500 nm thick on a mirror, with no reflection at its front, absorbs 6.6. With only the radiative loss of a perfect absorber with that gap, a film's efficiency would be 11.3%.", "Spin–orbit coupling, which is left out, narrows the least direct gap by 0.17 eV, and may move the onsets by as much. The absorption at 589 nm could then be much stronger.", "The remaining notes are on the crystal's structure and ground state.", "The crystal's relaxation moved far from the starting structure."]}, "run_times": {"this_property": ["HSE06 single point with band energies (12 atoms, 40 k-points, bands at 5 k-points): 4.9 min on 16 vCPUs (Intel Xeon).", "r²SCAN+rVV10 single point with independent-particle optics (12 atoms, 48 k-points, 131 bands, k·p interpolation between the k-points): 2.4 min on 4 vCPUs (Intel Xeon).", "r²SCAN+rVV10 single point with independent-particle optics (12 atoms, 48 k-points, 1 k-point for the optics, 32 empty bands): 98 s on 4 vCPUs (Intel Xeon).", "Together these used 94 vCPU-minutes."]}}